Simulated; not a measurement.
{"formula": "Na2NiH6", "space_group": "Fm-3m", "property": "refractive index and optical absorption", "method": {"name": "r²SCAN by independent particles, moved to HSE06's gap, without excitons, local fields, phonons or spin–orbit coupling", "program": "dft", "known_error": "In our tests on 54 crystals with direct gaps over 1.2 eV, it missed the refractive index measured below the gap by 3% on average, while Abbe numbers were about a quarter too high, and absorption near the edge was often only half the measured."}, "notes": ["The onsets share the error of HSE06's gap. In our tests on eight compounds of Cr, Fe, Co or Ni without moments, HSE06's gap was always wider than the measured one, by 0.5 to 2.3 eV, about as much as it lay above plain r²SCAN's.", "The remaining notes are on the crystal's structure and ground state.", "The gap in r²SCAN is typically 20 to 30% too narrow, by our tests."], "values": {"refractive_index_at_long_wavelengths": 1.81, "electronic_permittivity": 3.27, "refractive_index_at_589_nm": 1.86, "abbe_number": 23, "onset_of_direct_absorption_at_1_per_μm_eV": 5.2, "onset_above_band_gap_eV": 1.09, "onset_of_direct_absorption_at_10_per_μm_eV": 5.38, "direct_absorption_at_589_nm_per_μm": 0, "efficiency_of_an_ideal_solar_cell_0.5_μm_thick_by_direct_absorption_percent": 0.0}, "structure": {"cell": {"a": 7.034}, "sites": [["Na", "8c", 0.25, 0.25, 0.25], ["Ni", "4a", 0, 0, 0], ["H", "24e", 0.2118, 0, 0]], "relaxed_in": "r²SCAN", "starting_structure": "a calculated one from the Alexandria database"}, "ground_state": {"method": "r²SCAN", "program": "dft", "energy_above_hull_meV_per_atom": 0, "magnetic_order": "none"}, "notes_on_the_results": {"notes": ["Every transition is moved up by 1.19 eV, which makes the least direct gap 4.89 eV, as in HSE06. The band gap in HSE06 is 4.11 eV, and without phonons nothing is absorbed between the two.", "The transition across r²SCAN's least direct gap, at X, is forbidden or nearly so: its Kane energy 2|p|²/m is under 0.01 eV. The first transition at that point whose mean Kane energy is 1 eV or more lies 0.45 eV higher.", "Direct absorption that is under 1 per μm, but can still matter in a thick piece, begins at the least direct gap of 4.89 eV.", "Up to 12 eV, the mean ε₂, smoothed, has peaks of 8.3 at 6.6 eV and 4.4 at 9.6 eV."]}, "run_times": {"this_property": ["HSE06 single point with band energies (9 atoms, 4×4×4 k-mesh, bands at 1 k-point): 10 s on 16 vCPUs (AMD EPYC).", "r²SCAN single point with independent-particle optics, 2 runs (9 atoms, 6×6×6 k-mesh): 4 s (1 k-point for the optics, 20 empty bands) and 9 s (28 empty bands) on 4 vCPUs (AMD EPYC).", "Together these used 3.5 vCPU-minutes."]}}